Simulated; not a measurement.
{"formula": "Pd3B", "space_group": "Pnma", "property": "relaxed structure and formation energy", "method": {"name": "r²SCAN", "program": "dft", "known_error": "On alloys and other crystals with few anions or none in our tests, it missed measured formation enthalpies by 0.05 eV per atom and volumes by 1.5% on average."}, "notes": ["A learned potential took the relaxation's first steps, and DFT finished it. No distortion of lower symmetry was looked for, except any that an order of spins or orbitals brings, so the crystal may be unstable against one.", "The hull is built from a list of measured and predicted phases of these elements, in the same method. Most of those were relaxed by a learned potential and then loosely by DFT, which in a few left the potential's cell as it was.", "In our tests the cohesive energies of 22 transition metals missed by 0.4 eV per atom on average, and a compound carries its elements' errors in proportion.", "The states at the Fermi level are averaged over about 0.1 eV.", "A label such as Pd1 counts that element's sites, in the structure's order.", "Our list of phases has no other structure of this formula, so none was compared."], "values": {"formation_energy_eV_per_atom": -0.266, "energy_above_hull_meV_per_atom": 0, "cohesive_energy_eV_per_atom": 4.89, "band_gap_eV": 0.0, "states_at_fermi_level_per_eV_per_atom": 0.36, "unenhanced_sommerfeld_coefficient_mJ_per_K2_per_mol_of_atoms": 0.85, "density_g_per_cm3": 10.78, "volume_Å3_per_atom": 12.71, "magnetic_order": "none", "dimensions_of_bonding": 3, "is_polar": false, "nearest_neighbours_Å": {"Pd–B": 2.14}, "neighbours": {"Pd1": "2 B at 2.14 and 2.21 Å (142° apart) and 12 Pd at 2.82 to 2.96 Å", "Pd2": "3 B (1 at 2.16, 1 at 2.18 and 1 at 2.75 Å, the nearest two 98° apart) and 11 Pd at 2.72 to 2.96 Å", "B": "8 Pd (6 at 2.14 to 2.21 and 2 at 2.75 Å)"}, "lowest_mixture_of_other_formulas": [{"formula": "Pd4B", "space_group": "C2/c", "share_of_atoms": 0.625, "formation_energy_eV_per_atom": -0.246, "structure_is_from": "Alexandria"}, {"formula": "Pd2B", "space_group": "Pnnm", "share_of_atoms": 0.375, "formation_energy_eV_per_atom": -0.277, "structure_is_from": "the Materials Project"}], "energy_above_that_mixture_meV_per_atom": -8}, "measured": ["Measured at an unlisted temperature: a = 5.460 Å, b = 7.560 Å and c = 4.842 Å (Beck et al., Powder Diffraction, 2001; COD 1511295). The relaxed volume is 1.8% larger. In the measured cell, the relaxed fractional coordinates put every atom within 0.03 Å of its measured place.", "Measured: band gap 0 eV (metallic, no gap).", "Measured: density 10.925 g/cm³ (X-ray).", "Measured: volume 12.49 Å³/atom (diffraction)."], "structure": {"cell": {"a": 5.482, "b": 7.63, "c": 4.862}, "sites": [["Pd", "4c", 0.0387, 0.25, 0.1588], ["Pd", "8d", 0.1791, 0.0718, 0.6763], ["B", "4c", 0.3886, 0.25, 0.9348]], "relaxed_in": "r²SCAN", "before_relaxation": {"source": "a measured one from the Crystallography Open Database", "space_group": "Pnma", "cell": {"a": 5.46, "b": 7.56, "c": 4.842}, "sites": [["Pd", "4c", 0.0384, 0.25, 0.1544], ["Pd", "8d", 0.18, 0.0695, 0.6716], ["B", "4c", 0.384, 0.25, 0.933]]}}, "notes_on_the_results": {"notes": ["The formation energy is relative to fcc Pd (ferromagnetic in r²SCAN, unlike the real metal; the moments lower it by about 10 meV per atom) and α-rhombohedral B.", "The relaxed crystal is itself among the listed phases, one from the Materials Project, and the Materials Project or the COD lists a sample in its space group.", "No lower state came from starting with parallel spins."]}, "run_times": {"relaxation_and_ground_state": ["r²SCAN single point, 2 runs (16 atoms): 23 s (180 k-points, light settings) and 68 s (48 k-points, spin-polarised) on 4 vCPUs (Intel Xeon).", "r²SCAN single point, 3 runs (16 atoms): from 15 s to 89 s (both of those: 180 k-points, spin-polarised, light settings) on 16 vCPUs, summing to 2.0 min.", "r²SCAN relaxation (16 atoms, 200 k-points, 6 steps): 65 s on 16 vCPUs (AMD EPYC).", "r²SCAN single point with band energies (16 atoms, 240 k-points, bands at 222 k-points): 45 s on 16 vCPUs (Intel Xeon).", "Together these used 67 vCPU-minutes."]}}